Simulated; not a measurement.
{"formula": "TeO2", "space_group": "P4_12_12", "property": "the gap, split-off energies, and Rashba and valley splittings of an insulator", "method": {"name": "a study of the band edges with spin–orbit coupling, starting from the crystal as relaxed in r²SCAN", "program": "dft", "settings": {"functional": "r2SCAN"}, "run_in": "r²SCAN with spin–orbit coupling", "as_run": ["The DFT code calculated the crystal again in r²SCAN with spin–orbit coupling, self-consistently and with no atom moved."], "in_general": "The DFT code finds the band edges self-consistently with spin–orbit coupling, on the ground state's structure. A Rashba or other linear coefficient is half the slope at which the spins' branches part, from where time reversal joins them. In r²SCAN, split-off energies lie typically 5% under the measurements in Carrier and Wei (arXiv:cond-mat/0403409). One giant Rashba splitting matches Sakano's photoemission (arXiv:1205.3005). The gaps are too narrow. The DFT code gives the levels and spins. Our own scripts take their differences and slopes, and take the crystal field out of a split-off energy by Hopfield's model."}, "notes": ["The DFT code calculated the crystal again in r²SCAN with spin–orbit coupling, self-consistently and with no atom moved."], "structure": {"cell": {"a": 4.845, "c": 7.7}, "sites": [["Te", "4a", 0.0299, 0.0299, 0], ["O", "8b", 0.1392, 0.2618, 0.1841]], "relaxed_in": "r²SCAN", "starting_structure": "a measured one from the Crystallography Open Database"}, "values": {"band_gap_with_spin–orbit_coupling_in_r²SCAN_in_eV": 3.34, "split-off_energy_of_the_valence_edge_in_r²SCAN_in_eV": null, "spin_splitting_at_the_valence_edge_in_r²SCAN_in_meV": 1, "linear_coefficient_of_the_valence_edge's_spin_splitting_in_r²SCAN_in_eV_Å": null, "share_of_Rashba's_pattern_in_the_valence_edge's_spins_in_r²SCAN_in_%": null, "share_of_the_valence_edge's_spins_on_one_axis_in_r²SCAN_in_%": null, "overall_share_of_the_valence_edge's_spins_on_one_axis_in_r²SCAN_in_%": null, "split-off_energy_of_the_conduction_edge_in_r²SCAN_in_eV": null, "spin_splitting_at_the_conduction_edge_in_r²SCAN_in_meV": 53, "linear_coefficient_of_the_conduction_edge's_spin_splitting_in_r²SCAN_in_eV_Å": null, "share_of_Rashba's_pattern_in_the_conduction_edge's_spins_in_r²SCAN_in_%": null, "share_of_the_conduction_edge's_spins_on_one_axis_in_r²SCAN_in_%": null, "overall_share_of_the_conduction_edge's_spins_on_one_axis_in_r²SCAN_in_%": null, "valley_splitting_of_the_valence_edge_in_r²SCAN_in_meV": 1}, "notes_on_the_results": {"notes": ["Band gap with the coupling: 3.34 eV, indirect, from a point near k = (0.34, 0, 0) to a point near k = (0.24, 0.24, 0.07), against 3.43 eV without it. At the conduction edge's k-point the direct gap is only 70 meV wider. Here k is in the reciprocal axes of the conventional cell.", "Without the coupling, neither edge is a threefold level that lies clear of the other bands, so no split-off energy is given.", "Spins at the valence edge: the band's two branches lie 1.3 meV apart. The edge is a valley away from the k-points at which time reversal makes them meet, so it has no linear coefficient.", "Spins at the conduction edge: the band's two branches lie 53 meV apart. The edge is a valley away from the k-points at which time reversal makes them meet, so it has no linear coefficient. Of such points the band comes nearest to the edge at X, 201 meV higher, near which its branches part by 2αk, with α of 0.96 eV Å along [1 0 0] and next to nothing across it."]}, "run_times": {"this_calculation": ["r²SCAN+SOC single point with band energies (12 atoms, 75 k-points, with a search for the band edges over many further k-points): 89 s on 16 vCPUs (AMD EPYC)."]}}